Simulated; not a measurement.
{"formula": "Na3Bi2Cl9", "space_group": "P321", "property": "refractive index and optical absorption", "method": {"name": "r²SCAN with spin–orbit coupling, by independent particles, with the shift that would give HSE06's gap without the coupling, and without excitons, local fields or phonons", "program": "dft", "known_error": "In our tests it missed 15 measured gaps of compounds of Tl, Pb or Bi by 0.4 eV on average, mostly too low, and eight refractive indices were 4% too high."}, "notes": ["Each transition is smeared by 0.1 eV, which limits how well an onset is placed.", "The remaining notes are on the crystal's structure and ground state.", "Without spin–orbit coupling, the gap in r²SCAN+rVV10 of a compound of Pb, Bi or Po can be far wider than the real one, as it is in PbTe and Bi₂Te₃.", "With spin–orbit coupling a gap in r²SCAN+rVV10 is usually too narrow, so it needn't be nearer the real one than the gap without."], "structure": {"cell": {"a": 7.028, "c": 9.875}, "sites": [["Na", "1a", 0, 0, 0], ["Na", "2d", "1/3", "2/3", 0.4445], ["Bi", "2d", "1/3", "2/3", 0.825], ["Cl", "3e", 0.3666, 0, 0], ["Cl", "6g", 0.0441, 0.6896, 0.6716]], "relaxed_in": "r²SCAN+rVV10", "starting_structure": "a guess, made by putting other elements into another crystal's structure, and relaxing or resizing it with learned potentials"}, "values": {"refractive_index_at_long_wavelengths": 1.88, "electronic_permittivity": 3.53, "refractive_index_at_589_nm": 1.97, "refractive_index_at_589_nm_by_polarisation": {"across c": 1.96, "along c": 2.01}, "birefringence_at_long_wavelengths": 0.041, "birefringence_at_589_nm": 0.049, "abbe_number": 11, "onset_of_direct_absorption_at_1_per_μm_eV": 3.12, "onset_above_band_gap_eV": 0.12, "onset_of_direct_absorption_at_10_per_μm_eV": 3.45, "direct_absorption_at_589_nm_per_μm": 0, "efficiency_of_an_ideal_solar_cell_0.5_μm_thick_by_direct_absorption_percent": 3.1}, "ground_state": {"method": "r²SCAN+rVV10", "program": "dft", "energy_above_hull_meV_per_atom": 74, "magnetic_order": "none"}, "notes_on_the_results": {"notes": ["Every transition is moved up by 0.47 eV, which without the coupling would make the least direct gap 4.33 eV, as in HSE06. The coupling narrows r²SCAN's least direct gap by 1.21 eV, to 2.65 eV, which the shift makes 3.12 eV. It narrows r²SCAN's band gap by 1.17 eV, and the same change turns the 4.18 eV in HSE06 into 3.00 eV.", "Up to 10 eV, the mean ε₂, smoothed by 0.1 eV, has peaks of 2.4 at 4.0 eV, 4.4 at 5.4 eV and 3.3 at 7.0 eV.", "Sunlight (AM1.5G) offers 1.8 mA/cm² above the band gap of 3.00 eV, of which a film 500 nm thick on a mirror, with no reflection at its front, absorbs 1.3 by direct transitions. With only the radiative loss of a perfect absorber with that gap, a film's efficiency would be 3.1%.", "Without the coupling, by the same functional and shift, absorption would reach 1 per μm at 4.33 eV, which is 0.15 eV above its band gap of 4.18 eV; the index at 589 nm would be 1.90; the Abbe number would be 18.2; a film's efficiency would be 0.0%."]}, "run_times": {"this_property": ["r²SCAN single point, 2 runs (14 atoms): 6 s (36 k-points) and 11 s (108 k-points) on 4 vCPUs (AMD EPYC).", "r²SCAN single point with band energies, 3 runs (14 atoms, 36 k-points): from 7 s (bands at 7 k-points) to 13 s (bands at 25 k-points) on 4 vCPUs (AMD EPYC), summing to 31 s.", "HSE06 single point with band energies (14 atoms, 18 k-points, bands at 4 k-points): 60 s on 16 vCPUs (Intel Xeon).", "r²SCAN+SOC single point with band energies (14 atoms, 36 k-points, with a search for the band edges over many further k-points): 10 s on 16 vCPUs (AMD EPYC).", "r²SCAN+SOC single point with independent-particle optics (14 atoms, 36 k-points, 2,304-point k-mesh for the optics, 268 bands): 5.5 min on 16 vCPUs (AMD EPYC).", "r²SCAN single point with independent-particle optics (14 atoms, 36 k-points, 2,304-point k-mesh for the optics, 134 bands): 54 s on 16 vCPUs (AMD EPYC).", "r²SCAN single point with independent-particle optics (14 atoms, 48 k-points, 134 bands, k·p interpolation between the k-points): 34 s on 4 vCPUs (AMD EPYC).", "Together these used 2.1 vCPU-hours."]}}